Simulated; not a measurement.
{"series": "Al in place of the X (X is the site's own atom), at the dangling bond that H127 leaves in a stack of SiO₂ on Si(110), and in stacks of the same bonding, by the channel's share of Ge", "what_changes": "the channel's share of Ge", "about": "These values are gathered from the members' own records, and the series may have further members that aren't given here. A pair of members is compared in the methods that have both. The methods disagree on it if two put it in opposite orders, each by more than any stated margin, and it's otherwise too close to tell if one is within that margin. Signs are counted likewise. A percentage is null where the mean size is within the margin. Agreement between methods doesn't show that they're right.", "quantities": [{"quantity": "the energy that passivation takes up, in eV, with atoms exchanged with their elements and the Fermi level at mid-gap in the material that each member names", "methods_and_checks": [{"for": ["0%: a dangling bond on Si, backed by three O, with Si"], "about": "Plane-wave PAW DFT, with waves that fade out about a cutoff of 510 eV and end at 561, the one k-point (¼, ¼, ¼) and 0.01 eV of Gaussian smearing. The meta-GGA r²SCAN and the screened hybrid HSE06 each relaxed all the atoms, at a fixed lattice. The learned potential PET-MAD proposed the forms. Each defect is in its lowest held charge, and a group such as OH is whole unless a note says otherwise. A layer's band edges are calculated apart, in the same functional on a k-mesh, and lined up by the potential at its inner atoms. They are the bulk material's, and lack a thin layer's confinement, though a monolayer's are those of the lone sheet. A crystal's have r²SCAN's shift from spin–orbit coupling, which nothing else has, and a glass's lie in the tails of its bands. Against 10 measured activation energies of H₂'s reaction with dangling bonds and of the H's loss, with zero-point terms, HSE06 was 0.35 eV off on average (16% of their size). That missed our marks, but beat predicting no change between like cases. The others' mean misses were: HISS 0.36 eV (17%), r²SCAN 0.39 eV (18%). At the Si and Ge of a channel, its barriers counted from H₂ in the gas were on average 0.33 eV too low (21%), and its energies to free an H atom 0.48 eV too high (18%). Some of the measured barriers count from H₂ dissolved in the oxide, which could move that first error by 0.1 eV (6%) either way. Those are all in Si, SiGe, SiC or SiO₂, and no other material's, passivant's or step's energy was checked. r²SCAN's anharmonic X–H stretches were on average 2.6% from 12 measured ones, some of them on free surfaces. That failed our check, as it did no better between like cases than predicting no change. Against 10 measured levels of dangling bonds at Si and SiC under SiO₂, HSE06 was 0.58 eV off on average (28% of the gap). That failed our check, as it did no better between like cases than predicting no change. On Si its +1/0 levels were on average 0.31 eV too low (28%), and its 0/−1 levels 0.13 eV too high (12%). On SiC those of a C adatom over a second-layer C, which may not be the measured centre, were 2.01 eV too high (62%). Against 46 measured levels of main-group defects in bulk crystals, placed in the middle of such stacks' channels, HSE06 gave a value for 43, and was 0.13 eV off on average (7% of the gap). That missed our marks, but beat predicting no change between like cases. Against 24 measured levels of transition metals placed likewise, HSE06 was 0.18 eV off on average (13% of the gap). That passed our check. Against 9 measured levels in insulators, which are less surely assigned, HSE06 gave a value for 7, and was 0.54 eV off on average (8% of the insulator's calculated gap), mostly too low. That missed our marks, but beat predicting no change between like cases. Against 36 measured valence offsets at insulators, HSE06 was 0.73 eV off on average (36% of their size), mostly too low. That missed our marks, but beat predicting no change between like cases. HSE06's isotropic hyperfine couplings were a median of 22% from 9 measured ones. That missed our marks, but beat predicting no change between like cases. For SiO₂ on Si(110), the HSE06 barrier for holes from Si into amorphous SiO₂, as a mean over its interfaces, is 0.91 eV (20%) under the median of 4 laboratories' measurements. For SiO₂ on Si(110), the HSE06 barrier for electrons from the valence edge of Si into amorphous SiO₂, as a mean over its interfaces, is 0.33 eV (8%) under the median of 2 laboratories' measurements."}, {"for": ["25%: a dangling bond on Si, backed by three O, with Si₀.₇₅Ge₀.₂₅"], "about": "Plane-wave PAW DFT, with waves that fade out about a cutoff of 510 eV and end at 561, the one k-point (¼, ¼, ¼) and 0.01 eV of Gaussian smearing. The meta-GGA r²SCAN and the screened hybrid HSE06 each relaxed all the atoms, at a fixed lattice. The learned potential PET-MAD proposed the forms. Each defect is in its lowest held charge, and a group such as OH is whole unless a note says otherwise. A layer's band edges are calculated apart, in the same functional on a k-mesh, and lined up by the potential at its inner atoms. They are the bulk material's, and lack a thin layer's confinement, though a monolayer's are those of the lone sheet. A crystal's have r²SCAN's shift from spin–orbit coupling, which nothing else has, and a glass's lie in the tails of its bands. Against 10 measured activation energies of H₂'s reaction with dangling bonds and of the H's loss, with zero-point terms, HSE06 was 0.35 eV off on average (16% of their size). That missed our marks, but beat predicting no change between like cases. The others' mean misses were: HISS 0.36 eV (17%), r²SCAN 0.39 eV (18%). At the Si and Ge of a channel, its barriers counted from H₂ in the gas were on average 0.33 eV too low (21%), and its energies to free an H atom 0.48 eV too high (18%). Some of the measured barriers count from H₂ dissolved in the oxide, which could move that first error by 0.1 eV (6%) either way. Those are all in Si, SiGe, SiC or SiO₂, and no other material's, passivant's or step's energy was checked. r²SCAN's anharmonic X–H stretches were on average 2.6% from 12 measured ones, some of them on free surfaces. That failed our check, as it did no better between like cases than predicting no change. Against 10 measured levels of dangling bonds at Si and SiC under SiO₂, HSE06 was 0.58 eV off on average (28% of the gap). That failed our check, as it did no better between like cases than predicting no change. On Si its +1/0 levels were on average 0.31 eV too low (28%), and its 0/−1 levels 0.13 eV too high (12%). On SiC those of a C adatom over a second-layer C, which may not be the measured centre, were 2.01 eV too high (62%). Against 46 measured levels of main-group defects in bulk crystals, placed in the middle of such stacks' channels, HSE06 gave a value for 43, and was 0.13 eV off on average (7% of the gap). That missed our marks, but beat predicting no change between like cases. Against 24 measured levels of transition metals placed likewise, HSE06 was 0.18 eV off on average (13% of the gap). That passed our check. Against 9 measured levels in insulators, which are less surely assigned, HSE06 gave a value for 7, and was 0.54 eV off on average (8% of the insulator's calculated gap), mostly too low. That missed our marks, but beat predicting no change between like cases. Against 36 measured valence offsets at insulators, HSE06 was 0.73 eV off on average (36% of their size), mostly too low. That missed our marks, but beat predicting no change between like cases. HSE06's isotropic hyperfine couplings were a median of 22% from 9 measured ones. That missed our marks, but beat predicting no change between like cases."}], "members": [{"member": "0%: a dangling bond on Si, backed by three O, with Si", "note": "At mid-gap HSE06 has the charge +1 when bare, and 0 with the passivant.", "HSE06": -1.44, "HISS": -1.44, "r²SCAN": -1.55}, {"member": "25%: a dangling bond on Si, backed by three O, with Si₀.₇₅Ge₀.₂₅", "note": "At mid-gap HSE06 has the charge +1 when bare, and 0 with the passivant. Bare: In r²SCAN the search found a lower electronic state for charge −1, whose energy is given without a relaxation of its own.", "HSE06": -1.6, "HISS": -1.62, "r²SCAN": -1.7}], "agreement": {"margin": 0.05, "all methods": {"on_each_member's_sign": {"agree": 2, "disagree": 0}, "on_each_pair's_order": {"agree": 1, "disagree": 0}}, "HISS against HSE06": {"on_each_member's_sign": {"agree": 2, "disagree": 0}, "on_each_pair's_order": {"agree": 1, "disagree": 0}, "mean_difference": -0.01, "mean_absolute_difference_as_percent_of_the_mean_size": 0.7, "mean_absolute_difference_in_changes_between_members_as_percent_of_their_mean_size": 12.5}, "r²SCAN against HSE06": {"on_each_member's_sign": {"agree": 2, "disagree": 0}, "on_each_pair's_order": {"agree": 1, "disagree": 0}, "mean_difference": -0.105, "mean_absolute_difference_as_percent_of_the_mean_size": 6.9, "mean_absolute_difference_in_changes_between_members_as_percent_of_their_mean_size": 6.3}}}]}